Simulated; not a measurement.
{"formula": "Ti2NbZn6", "space_group": "P6/mmm", "property": "relaxed structure and formation energy", "method": {"name": "r²SCAN", "program": "dft", "known_error": "On alloys and other crystals with few anions or none in our tests, it missed measured formation enthalpies by 0.05 eV per atom and volumes by 1.5% on average. Its competing phases and elements may have used any of our builds. Put on one zero, their energies agreed within 0.13 meV per atom in nine of ten, but about one magnetic run in fifty ended in another state."}, "notes": ["A learned potential took the relaxation's first steps, and DFT finished it. No distortion of lower symmetry was looked for, except any that an order of spins or orbitals brings, so the crystal may be unstable against one.", "The hull is built from a list of measured and predicted phases of these elements, in the same method. Most of those were relaxed by a learned potential and then loosely by DFT, which in a few left the potential's cell as it was.", "In our tests the cohesive energies of 22 transition metals missed by 0.4 eV per atom on average, and a compound carries its elements' errors in proportion.", "The states at the Fermi level are averaged over about 0.1 eV.", "The formation energy is relative to ω-Ti (lower in r²SCAN than its usual form), bcc Nb and hcp Zn.", "Our list of phases has no other structure of this formula, so none was compared."], "caution": "Some of these results are doubtful; see the notes after them.", "values": {"formation_energy_eV_per_atom": -0.185, "energy_above_hull_meV_per_atom": 86, "cohesive_energy_eV_per_atom": 2.92, "band_gap_eV": 0.0, "states_at_fermi_level_per_eV_per_atom": 0.56, "unenhanced_sommerfeld_coefficient_mJ_per_K2_per_mol_of_atoms": 1.33, "density_g_per_cm3": 7.12, "volume_Å3_per_atom": 15.05, "magnetic_order": "antiferromagnetic", "kind_of_order_is_decided_in_this_method": false, "net_moment_μB_per_formula_unit": 0.0, "dimensions_of_bonding": 3, "is_polar": false, "nearest_neighbours_Å": {"Zn–Zn": 2.43, "Ti–Zn": 2.84, "Nb–Zn": 2.85}, "neighbours": {"Ti": "12 Zn at 2.84 Å and 2 Ti at 2.93 Å", "Nb": "12 Zn at 2.85 Å and 2 Nb at 2.93 Å", "Zn": "5 Zn (1 at 2.43, 2 at 2.44 and 2 at 2.93 Å), 4 Ti at 2.84 Å and 2 Nb at 2.85 Å"}, "lowest_mixture_of_other_formulas": [{"formula": "TiZn2", "space_group": "P6_3/mmc", "share_of_atoms": 0.667, "formation_energy_eV_per_atom": -0.29, "structure_is_from": "the Materials Project"}, {"formula": "NbZn2", "space_group": "P6_3/mmc", "share_of_atoms": 0.333, "formation_energy_eV_per_atom": -0.232, "structure_is_from": "the Materials Project"}], "energy_above_that_mixture_meV_per_atom": 86}, "structure": {"cell": {"a": 7.307, "c": 2.93}, "sites": [["Ti", "2c", "1/3", "2/3", 0], ["Nb", "1a", 0, 0, 0], ["Zn", "6k", 0.3341, 0, 0.5]], "relaxed_in": "r²SCAN", "before_relaxation": {"source": "a calculated one from the Alexandria database", "space_group": "P6/mmm", "cell": {"a": 7.4, "c": 2.936}, "sites": [["Ti", "2c", "1/3", "2/3", 0], ["Nb", "1a", 0, 0, 0], ["Zn", "6k", 0.3344, 0, 0.5]]}}, "notes_on_the_results": {"notes": ["The magnetic order is undecided, since the lowest states are too close to rank with confidence. DFT often gives a metal weak moments that the real one lacks, so this one's may not be real."]}, "run_times": {"relaxation_and_ground_state": ["The learned potential PET-MAD, first guess at the structure, which DFT may not use (9 atoms): 13 s on 4 vCPUs (AMD EPYC).", "r²SCAN single point, 9 runs (9 atoms): from 10 s (468 k-points, light settings) to 28 s (816 k-points, spin-polarised) on 4 vCPUs (AMD EPYC), summing to 2.9 min.", "r²SCAN single point, 3 runs (18 atoms, spin-polarised): from 16 s (234 k-points, light settings) to 28 s (408 k-points) on 16 vCPUs (AMD EPYC), summing to 67 s.", "r²SCAN relaxation, 3 runs (9 atoms, spin-polarised): from 14 s (325 k-points, 5 steps) to 18 s (833 k-points, 4 steps) on 16 vCPUs (AMD EPYC), summing to 49 s.", "r²SCAN single point, 6 runs (spin-polarised, light settings): from 24 s (18 atoms, 252 k-points) to 3.6 min (36 atoms, 144 k-points) on 16 vCPUs (AMD EPYC), summing to 11 min.", "r²SCAN single point with band energies (18 atoms, 408 k-points, bands at 170 k-points, spin-polarised): 58 s on 16 vCPUs (AMD EPYC).", "Together these used 4.0 vCPU-hours."]}}